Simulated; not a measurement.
{"formula": "Mg2(PO4)Cl", "space_group": "Pna2_1", "property": "relaxed structure and formation energy", "method": {"name": "r²SCAN", "program": "dft", "known_error": "On oxides and halides in our tests, it missed measured formation enthalpies by 0.07 eV per atom and volumes by 1% on average. Its competing phases and elements may have used any of our builds. Put on one zero, their energies agreed within 0.13 meV per atom in nine of ten, but about one magnetic run in fifty ended in another state."}, "notes": ["A learned potential took the relaxation's first steps, and DFT finished it. No distortion of lower symmetry was looked for, except any that an order of spins or orbitals brings, so the crystal may be unstable against one.", "The hull is built from a list of measured and predicted phases of these elements, in the same method. Most of those were relaxed by a learned potential and then loosely by DFT, which in a few left the potential's cell as it was.", "A label such as Mg1 counts that element's sites, in the structure's order.", "The formation energy is relative to hcp Mg, black P (measured enthalpies usually start from red P or else from white P, which lies higher), O₂ molecules and Cl₂ molecules.", "Our list of phases has no other structure of this formula, so none was compared.", "The gap in r²SCAN is typically 20 to 30% too narrow, by our tests."], "values": {"formation_energy_eV_per_atom": -2.722, "energy_above_hull_meV_per_atom": 3, "cohesive_energy_eV_per_atom": 5.16, "band_gap_eV": 6.03, "gap_is_direct": false, "least_direct_gap_eV": 6.08, "density_g_per_cm3": 2.85, "volume_Å3_per_atom": 13.04, "magnetic_order": "none", "dimensions_of_bonding": 3, "is_polar": true, "nearest_neighbours_Å": {"P–O": 1.53, "Mg–O": 2.0, "Mg–Cl": 2.43}, "neighbours": {"Mg1": "5 O (4 at 2.01 to 2.10 and 1 at 2.40 Å) and 1 Cl at 2.61 Å", "Mg2": "4 O (3 at 2.00 to 2.08 and 1 at 2.38 Å) and 2 Cl at 2.43 and 2.66 Å", "P": "4 O (1 at 1.53, 2 at 1.54 and 1 at 1.56 Å)", "O1": "1 P at 1.56 Å and 3 Mg (1 at 2.06, 1 at 2.38 and 1 at 2.40 Å)", "O2, O3 and O4": "1 P at 1.53 to 1.54 Å and 2 Mg at 2.00 to 2.10 Å", "Cl": "3 Mg (1 at 2.43, 1 at 2.61 and 1 at 2.66 Å)"}, "shortest_distances_of_other_pairs_Å": {"Mg–P": 2.77, "Mg–Mg": 3.43}, "lowest_mixture_of_other_formulas": [{"formula": "Mg3(PO4)2", "space_group": "P2_1/c", "share_of_atoms": 0.812, "formation_energy_eV_per_atom": -2.855, "structure_is_from": "the Materials Project"}, {"formula": "MgCl2", "space_group": "R-3m", "share_of_atoms": 0.188, "formation_energy_eV_per_atom": -2.164, "structure_is_from": "the Materials Project"}], "energy_above_that_mixture_meV_per_atom": 3}, "structure": {"cell": {"a": 10.961, "b": 7.913, "c": 4.812}, "sites": [["Mg", "4a", 0.1213, 0.0978, 0], ["Mg", "4a", 0.1276, 0.6644, 0.007], ["P", "4a", 0.167, 0.88, 0.4516], ["O", "4a", 0.0425, 0.8781, 0.2945], ["O", "4a", 0.1521, 0.8808, 0.7679], ["O", "4a", 0.2305, 0.0405, 0.3457], ["O", "4a", 0.2335, 0.7215, 0.3465], ["Cl", "4a", 0.0623, 0.3775, 0.2544]], "relaxed_in": "r²SCAN", "before_relaxation": {"source": "a calculated one from the Materials Project", "space_group": "Pna2_1", "cell": {"a": 11.068, "b": 8.011, "c": 4.865}, "sites": [["Mg", "4a", 0.1217, 0.0984, 0], ["Mg", "4a", 0.1275, 0.6633, 0.0067], ["P", "4a", 0.1664, 0.8795, 0.4523], ["O", "4a", 0.0421, 0.8769, 0.2963], ["O", "4a", 0.1518, 0.8804, 0.7682], ["O", "4a", 0.2296, 0.0398, 0.3467], ["O", "4a", 0.2331, 0.7217, 0.3473], ["Cl", "4a", 0.0621, 0.3781, 0.2571]]}}, "notes_on_the_results": {"notes": ["Through its 5 O and 1 Cl, Mg1 shares edges with 1 Mg and 1 P, and corners with 7 Mg (Mg–O/Cl–Mg 109 to 133°) and 3 P. Through its 4 O and 2 Cl, Mg2 shares edges with 1 Mg and 1 P, and corners with 7 Mg (Mg–O/Cl–Mg 109 to 133°) and 2 P. Through its 4 O, P shares edges with 2 Mg, and corners with 5 Mg.", "The relaxed crystal is itself among the listed phases, one from the Materials Project, and the Materials Project or the COD lists a sample in its space group.", "No moments survive from a start with parallel spins.", "The band gap is indirect, from a point near k = (0.5, 0.5, 0.27) to Γ. The least direct gap lies at Γ. Here k is in the reciprocal axes of the conventional cell."]}, "run_times": {"relaxation_and_ground_state": ["The learned potential PET-MAD, first guess at the structure, which DFT may not use (32 atoms): 12 s on 4 vCPUs (AMD EPYC).", "r²SCAN single point, 2 runs (32 atoms): 14 s (45 k-points, spin-polarised) and 17 s (96 k-points) on 16 vCPUs (AMD EPYC).", "r²SCAN relaxation (32 atoms, 45 k-points, 6 steps): 20 s on 16 vCPUs (AMD EPYC).", "r²SCAN single point with band energies, 2 runs (32 atoms, 45 k-points): 19 s (bands at 21 k-points) and 26 s (bands at 63 k-points) on 16 vCPUs (AMD EPYC).", "Together these used 26 vCPU-minutes."]}}